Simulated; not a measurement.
{"formula": "MnCo5", "space_group": "P-62m", "property": "optical response and colour of a metal", "method": {"name": "r²SCAN", "program": "dft", "known_error": "In our tests on 21 metals, its reflectance near 633 nm missed the measured one by 4 percentage points in the median, but by 19 to 28 in copper, TiN and AuAl₂, and in an earlier test by 38 in VN."}, "notes": ["The spectrum is that of independent particles, without local fields or spin–orbit coupling. The free electrons' damping isn't calculated, but taken as 0.1 eV. The transitions between bands are smeared by 0.1 eV, and their lifetimes, which would smooth peaks and dips, are left out.", "A reflectance is a flat surface's at normal incidence, and the colour is that of its mirror reflection in daylight. They and ε are means over polarisations. The film is free-standing and has that mean ε, and the sunlight is AM1.5G. The sphere is far smaller than the wavelength, and a value for a range is a mean over photon energy.", "These are the figures of the magnetic order that is given, and can change much with that order. The plasma energy and colour can be far off if the moments are false.", "The lowest plasmon is taken as the first energy at which ε₁ rises through zero with an ε₂ under 2, or under 5 if that zero is sharp.", "The remaining notes are on the crystal's structure and ground state.", "r²SCAN puts the magnetic metals Cr, Fe and Co too low in energy beside many of their compounds, so one that has been made can seem unstable, most of all where that element is among its competing phases.", "r²SCAN can give a metal moments that are too large, or that the real one lacks, and can choose the wrong order."], "values": {"unscreened_plasma_energy_of_free_electrons_eV": 6.14, "least_unscreened_plasma_energy_over_polarisations_eV": 5.9, "polarisation_of_plasmon_and_onset": "none, as they are those of the mean ε", "lowest_plasmon_eV": null, "interband_onset_eV": null, "reflectance_percent": {"450 nm": 62, "550 nm": 66, "633 nm": 65, "650 nm": 65}, "permittivity_at_633_nm": {"ε1": -8.5, "ε2": 29}, "interband_ε2": {"0.5 eV": 52, "0.75 eV": 41, "1 eV": 36, "1.25 eV": 33, "1.5 eV": 31, "2 eV": 28, "3 eV": 15, "5 eV": 6.0}, "plasmonic_quality_−ε1/ε2_at_633_nm": 0.3, "colour_CIELAB": {"L*": 85, "a*": -1, "b*": 3, "C*": 3}, "sunlight_absorbed_by_an_opaque_piece_percent": 32, "daylight_through_a_10_nm_film_percent": 16, "width_of_hyperbolic_range_eV": 0.0, "absorption_of_a_small_sphere_in_water_um2_per_um3": {"400 to 700 nm": 13, "700 to 1350 nm": 4.1}, "mean_interband_ε2_from_800_to_2500_nm": 38}, "structure": {"cell": {"a": 4.308, "c": 4.198}, "sites": [["Mn", "1a", 0, 0, 0], ["Co", "2c", "1/3", "2/3", 0], ["Co", "3g", 0.336, 0, 0.5]], "relaxed_in": "r²SCAN", "starting_structure": "a calculated one from the Alexandria database"}, "ground_state": {"method": "r²SCAN", "program": "dft", "energy_above_hull_meV_per_atom": 160, "magnetic_order": "ferromagnetic"}, "notes_on_the_results": {"notes": ["The DFT code found the electrons' ground state again for the spectrum, with its own PAW datasets, at the structure that an earlier build had relaxed. The spectrum's ε₁ includes, at each photon energy, the part from the empty bands above those that are summed, and from the atoms' cores where their datasets allow that.", "The free electrons' plasma energy is 6.14 eV (6.3 across c and 5.9 along c). The mean ε₁ first rises through zero at 10.42 eV, but with an ε₂ of 2.1 that is too damped to count as a plasmon. With such a loss a zero counts only if its width is under a fifth of its energy, and this one's width is 5.36 eV. The mean ε has no plasmon up to 24 eV.", "The mean ε₂ of the transitions between bands is already over 1 at 0.3 eV, the lowest energy that is looked at, so no onset is given.", "The absorption of a small sphere of it in water has no strong, clear peak between 0.5 and 5 eV, but rises to 91 μm² per μm³ by 5 eV. The sphere's plasmon needs ε₁ near −3.5 and a small ε₂.", "From 7.51 eV to 7.79 eV, ε₁ is negative for one polarisation and positive for another. But to count as hyperbolic it has to be larger in size than ε₂ in both, and no such range is 0.05 eV wide. Within that stretch it comes nearest at 7.68 eV, where ε is −0.48 + 4.1i across c and 0.39 + 3.4i along c."]}, "run_times": {"this_property": ["r²SCAN single point with independent-particle optics (6 atoms, 12×12×12 k-mesh, 53 empty bands, k·p interpolation between the k-points, spin-polarised): 49 s on 16 vCPUs (Intel Xeon)."]}}